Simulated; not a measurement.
{"formula": "LiSbF6", "space_group": "R-3", "property": "point defect", "of": {"defect": "Ge on Sb's site"}, "method": {"name": "r²SCAN supercell at one k-point, searched from several starting structures in PBEsol, corrected for its size, and set against HSE06's band edges", "program": "VASP 6.6.1, with our DFT code for the band edges and the permittivity, and pydefect 0.10.1 for the correction", "known_error": "Twenty-four acceptors' levels were 0.26 eV from measured ones on average, and mostly too deep; formation energies were 0.5 eV off for Schottky and Frenkel pairs, nearly all in halides, and a like calculation of neutral oxygen vacancies was 0.8 eV off."}, "notes": ["Charges from +3 to −1 were calculated, in a supercell of 64 atoms whose images lie 10.2 Å apart. There, at one mean-value k-point, away from Γ, VASP relaxed 17 defect structures with PBEsol, and then, with r²SCAN, the best at each charge that the defect held. A relaxation stops, often at its first step in the second functional, once it is predicted to gain under 4 meV more in the first or 8 meV in the second, and that gain is counted. One that runs out of steps may have up to 50 meV left. The size correction (after Kumagai and Oba) uses a static permittivity of 4.7 to 5.2 by axis.", "No charge more negative than −1 was calculated, so any level at which this Ge takes electrons into its own s shell is missing. Only the nearest neighbours are listed, so longer bonds may be left out.", "The remaining notes are on the crystal's structure and ground state.", "The gap of a halide in r²SCAN is typically 25 to 35% too narrow, by our tests."], "caution": "Some of these results are doubtful; see the notes after them.", "structure": {"cell": {"a": 5.09, "c": 13.609}, "sites": [["Li", "3a", 0, 0, 0], ["Sb", "3b", 0, 0, 0.5], ["F", "18f", 0.0113, 0.3856, 0.2471]], "relaxed_in": "r²SCAN", "starting_structure": "a calculated one from the Materials Project"}, "values": {"stable_charges": null, "transition_levels": null, "formation_energy_with_fermi_level_at_valence_band_top_eV": null, "formation_energy_with_fermi_level_in_mid_gap_eV": null}, "ground_state": {"method": "r²SCAN", "program": "our DFT code", "energy_above_hull_meV_per_atom": 0, "magnetic_order": "none"}, "notes_on_the_results": {"notes": ["The band edges are HSE06's, by our DFT code, 7.8 eV apart. Aligned by the mean electrostatic potential, HSE06's valence-band top lies 1.16 eV below r²SCAN's, and its conduction-band bottom 0.48 eV above r²SCAN's, whose gap is 6.12 eV with the supercell's settings. These values leave out spin–orbit coupling, which hardly changes the ground state's gap. Unless it is said below, a deep level stays put while those edges move, so its depth changes by that edge's shift.", "The defect's levels aren't settled, since at a charge of 0 a run didn't finish or didn't settle.", "The study goes on without counting those runs of the defect, so none of the numbers below is settled. As the Fermi level rises through the gap, the defect's charge goes from 0 to −1. (0/−1) lies 4.09 eV above the valence-band top and 3.67 eV below the conduction-band bottom: its hole traps itself on a pair of F that were 2.57 Å apart. That comes from the closed shell's own orbital, counted from the band edge, which avoids the self-interaction that spreads such a carrier. This level moves with that edge, so HSE06's shift is no part of its depth.", "At a charge of −1, it has 6 F at 1.82 Å, where Sb had 6 F at 1.89 Å. At a charge of 0 the defect has the trapped hole. It is shared by two F, which close from 2.57 to 2.00 Å and hold 50% of its orbital each.", "Formation energy, not settled: 0.55 eV with the Fermi level in mid-gap (0.55 eV at the valence-band top and −3.12 eV at the conduction-band bottom), under the conditions of growth that favour the defect most, with chemical potentials, counted from the elements at 0 K, of −8.28 eV for Ge and −9.41 eV for Sb, in equilibrium with F₂ gas at 1000 K and 1 bar and solid LiGeF₅ from Alexandria. Where the energy is below zero, the defect would form until it had moved the Fermi level.", "At a charge of 0 the defect can capture an electron from the conduction-band bottom, which frees 3.67 eV. Its luminescence isn't settled, since its levels aren't, so these numbers are only for information. The atoms then move, by 3.8 amu^½ Å in mass-weighted distance, and give 2.65 eV to phonons, so the emission peaks at 1.02 eV. Of that relaxation, 0.66 eV is the correction for the cell's size, mostly for the ions' polarisation beyond it. The motion and its forces are only those within the cell. By the forces that set off that motion, the phonons' mean energy is 56 meV, and so the Huang–Rhys factor is 48. That makes the band 0.90 eV wide at half its height in the cold, and 1.02 eV at 300 K. The two states' parabolas cross 0.10 eV up, which is the classical barrier to capture without light. Any error in HSE06's gap passes into these energies.", "These further numbers aren't settled. A state at a charge of +1 isn't counted, since this method can't put a further, loosely held hole on the same footing as the trapped first one. If it is counted, then by r²SCAN's own states, at +3, +2, +1 and −1, without the trapped one, (+1/−1) lies 1.70 eV above the valence-band top.", "The remaining notes are on the crystal's structure and ground state.", "Learned potentials relaxed some other structures of this formula and put them higher, and DFT didn't calculate them, so one may still be lower."]}, "run_times": {"this_property": ["Our DFT code, r²SCAN single point (8 atoms, 98 k-points): 5 s on 4 vCPUs (AMD EPYC).", "Our DFT code, HSE06 single point with band energies (8 atoms, 4×4×4 k-mesh, bands at 1 k-point): 11 s on 16 vCPUs (AMD EPYC).", "Our DFT code, r²SCAN single point with band energies (8 atoms, 6×6×6 k-mesh, bands at 4 k-points): 4 s on 4 vCPUs (AMD EPYC).", "Our DFT code, r²SCAN DFPT Γ-point phonons, permittivity and Born charges with their ground state (8 atoms, 98 k-points, further k-points of its own for the field's response): 11 s on 16 vCPUs (AMD EPYC).", "pydefect, finite-size charge corrections, 26 runs: 2 to 3 s each on 4 vCPUs, summing to 64 s.", "Its runs, timed or not, include those on the perfect crystal, and any on an element, but not those behind its hull of competing phases."]}}